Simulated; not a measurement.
{"formula": "Ce3CI5", "space_group": "P-1", "property": "Bader charges", "method": {"name": "r²SCAN+U (U = 1 eV on Ce), with Bader's analysis of the density", "program": "our DFT code", "known_error": "In our tests on over 100 crystals, our DFT code's and VASP's mean charges of an element differed by 0.01 e in the median, and by about 0.3 e at most, in perchlorates, where our DFT code's match a calculation with all the electrons."}, "notes": ["Sites are numbered by element in the order of the structure's list, and are given only where an element's atoms differ by 0.05 e or more.", "A Bader charge is not an oxidation state: in a salt it's usually smaller, and in an alloy it also counts how the atoms share the space.", "Our own script averages the atoms' charges, and gives any maximum of the density on a bond between two like atoms of a non-metal or metalloid to those atoms.", "The values leave out spin–orbit coupling.", "The remaining notes are on the crystal's structure and ground state.", "In our tests on UO₂, CeO₂ and CeF₃, the gap in r²SCAN+U was about 1 to 3 eV too narrow (against the measured gaps in Chen and Kaltsoyannis, J. Phys. Chem. C 126, 11426, 2022; Lukens et al., Chemical Science, 2023; and Itoh et al., Journal of Luminescence, 2009).", "r²SCAN+U can choose the wrong magnetic order, or give one to a crystal that really has none."], "caution": "The crystal's structure or ground state is in some doubt; see the notes after the results.", "values": {"mean_charges_e": {"Ce": 1.61, "C": -1.41, "I": -0.68}, "charges_of_unlike_sites_e": {"Ce1": 1.56, "Ce2": 1.55, "Ce3": 1.7, "I1": -0.69, "I2": -0.68, "I3": -0.68, "I4": -0.64, "I5": -0.71}, "mean_basin_volumes_Å3": {"Ce": 23.2, "C": 16.0, "I": 50.8}}, "structure": {"cell": {"a": 8.004, "b": 9.737, "c": 9.811, "alpha": 107.45, "beta": 97, "gamma": 104.77}, "sites": [["Ce", "2i", 0.0301, 0.2313, 0.424], ["Ce", "2i", 0.1071, 0.5423, 0.2756], ["Ce", "2i", 0.3758, 0.6364, 0.6833], ["C", "2i", 0.0874, 0.5305, 0.5416], ["I", "2i", 0.0891, 0.8744, 0.3164], ["I", "2i", 0.19, 0.2314, 0.1414], ["I", "2i", 0.2575, 0.587, 0.9667], ["I", "2i", 0.3487, 0.9628, 0.7774], ["I", "2i", 0.4558, 0.3075, 0.5925]], "relaxed_in": "r²SCAN+U (U = 1 eV on Ce)", "starting_structure": "a calculated one from the Materials Project"}, "ground_state": {"method": "r²SCAN+U", "program": "our DFT code", "energy_above_hull_meV_per_atom": 0, "magnetic_order": "antiferromagnetic", "kind_of_order_is_decided_in_this_method": false}, "notes_on_the_results": {"notes": ["The remaining notes are on the crystal's structure and ground state.", "One compound that might be among its lowest competing phases, Ce₁₀C₄I₁₅ (structure by analogy, space group P-1, with 29 atoms in its primitive cell), went uncalculated, so the energy above the hull may be too low.", "The magnetic order is undecided, since the lowest states are too close to rank with confidence.", "The gap depends on the order: in r²SCAN+U and on the same k-points, another state, with a net moment of 1.0 μB per formula unit, has a gap that is 0.08 eV narrower."]}, "run_times": {"this_property": ["Our DFT code, r²SCAN+U single point with Bader charges (18 atoms, 80 k-points, spin-polarised): 10 min on 16 vCPUs (AMD EPYC)."]}}